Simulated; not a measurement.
{"material": "P6₃/mcm Ti₅Si₃(0001) on P4₂/mnm MoO₂(100)", "family": "joints between two conductors", "design": {"substrate": "MoO2 P4_2/mnm", "film": "Ti5Si3", "fit": 1}, "method": "One abrupt interface between two stoichiometric slabs in vacuum, at 0 K, with the film strained to the substrate. Indices are on the axes of each space group's standard setting. Each crystal was relaxed beforehand in r²SCAN+rVV10 in VASP. The learned potential PET-MAD ranked its faces and endings, and with D3 chose the arrangement, and but for magnetic metals and some other magnets set the film's thinning and inner displacements and each slab's far face, which DFT holds as they are. r²SCAN+rVV10 in our DFT code (PAW, 480 eV, dipole correction) relaxed up to 6 Å on each side of the interface, and the same atoms of each slab alone, for up to three pairs of endings. The values are those of the pair with the highest work of separation less the cost of its two cuts, which is the potential's less what the bare slabs gain in DFT.", "check_against_measurements": {"summary": "The works were compared with published values for 30 pairs. The 6 pairs of solid elements, whose values rest on estimated surface energies, were 0.27 J/m² off (root mean square), but the 24 of a metal on a carbide, nitride or boride, mostly measured as liquid drops and then raised by 28% (the median by which the solid metals' calculated surface energies exceed their liquids' measured surface tensions), were 1.3 J/m² too high on average, and their differences hardly beat predicting none (1.15 against 1.26 J/m²). The work functions of 41 faces, nearly all of elements, were 0.31 eV off, and 0.11 eV too low on average. Works between other compounds, and the distance, are unchecked. About a fifth of the library was added after this comparison: most of its magnets, ordered alloys and semimetals, every crystal of over 24 atoms, and those with Pr, Nd or a noble gas.", "properties": {"work of separation": {"bar": "missed, with an error in a change of 1.18 J/m², against a bar of 0.45 and 1.44 for predicting no change", "least_change_taken_as_resolved": "1.45 J/m²"}, "contact potential": {"bar": "missed, with an error in a change of 0.41 eV, against a bar of 0.30 and 0.82 for predicting no change", "least_change_taken_as_resolved": "0.45 eV"}}}, "warnings": ["MoO₂ is taken to have no magnetic order, and so has no spin here, whether or not r²SCAN would give it a moment.", "Nothing tests how far the two crystals would react in time, or whether this interface could be grown. Other faces, endings or oxygen contents can give very different values."], "caution": "Some of these results are doubtful; see the notes after them.", "substrate": {"formula": "MoO2", "space_group": "P4_2/mnm", "lattice_lengths_A": [4.912, 4.912, 2.706], "face": "(100)", "cells_in_the_ending": 1, "outer_planes_before_relaxing": "O, Mo at 1.1 Å, O at 2.1 Å, O at 2.5 Å", "on_the_relaxed_bare_face": "each element's outermost atom lies at a depth of 0.0 Å for O and 1.3 Å for Mo", "bare_work_function_eV": 6.22}, "film": {"formula": "Ti5Si3", "space_group": "P6_3/mcm", "lattice_lengths_A": [7.44, 7.44, 5.104], "face": "(0001)", "cells_in_the_ending": 1, "outer_planes_before_relaxing": "Ti₂, Ti₃Si₃ at 1.3 Å, Ti₂ at 2.6 Å", "on_the_relaxed_bare_face": "each element's outermost atom lies at a depth of 0.0 Å for Ti and 1.2 Å for Si", "note": "The lattice lengths are the unstrained crystal's, and the bare levels the strained film's.", "bare_work_function_eV": 2.85}, "fit": "2 cells of Ti₅Si₃(0001) on 7 of MoO₂(100), with [11-20] along [012], in 93.0 Å² and 185 atoms; the film is strained by +0.9% and −3.8% in the plane and +0.7% along its normal", "values": {"work_of_separation_J_per_m2": 3.51, "shortest_distance_across_A": 1.9, "contact_potential_eV": -3.37}, "standard_errors": {}, "definitions": {"work_of_separation_J_per_m2": "The energy to part the interface into two relaxed slabs, with the film still strained.", "shortest_distance_across_A": "The shortest distance between an atom of the substrate and one of the film.", "contact_potential_eV": "The film's work function less the substrate's, on the bare faces that join."}, "search": ["the learned potential PET-MAD, with D3's dispersion, relaxed 48 placings of 3 pairs of endings, and has a work of separation of 3.44 J/m² for this one", "MoO₂ ends, before relaxing and in one cell of its face, in O, Mo at 1.1 Å, O at 2.1 Å, O at 2.5 Å", "Ti₅Si₃ ends, before relaxing and in one cell of its face, in Ti₂, Ti₃Si₃ at 1.3 Å, Ti₂ at 2.6 Å"], "other_endings": ["in the same DFT with Ti₅Si₃ ending in Ti, Ti₃Si₃ at 1.3 Å, Ti₂ at 2.6 Å (the cut goes through a plane of Ti₂, and leaves it partly filled, with Ti), which ranks 0.73 J/m² behind: contact potential −3.02 eV and work of separation 2.81 J/m², with a bare work function of 3.20 eV for Ti₅Si₃ and Si–O nearest across (its joined cell's furthest atom, of Ti, moved 1.00 Å)", "in the same DFT with Ti₅Si₃ ending in Ti₃Si₃, Ti₂ at 1.3 Å, Ti₃Si₃ at 2.6 Å, which ranks 1.21 J/m² behind: contact potential −1.80 eV and work of separation 2.29 J/m², with a bare work function of 4.42 eV for Ti₅Si₃ and Si–O nearest across (its joined cell's furthest atom, of O, moved 0.82 Å)"], "bonding": "shortest distance across 1.90 Å (Ti–O, the film's atom first); contacts within 1.17 times their covalent radii and 0.7 Å of both atoms' shortest: Ti–O 21.5 per nm² at 1.90–2.28 Å, Ti–Mo 7.5 per nm² at 2.46–2.76 Å, Si–Mo 4.3 per nm² at 2.58–2.92 Å", "structure": {"cell_A": [[-5.411, 4.912, 0.0], [-8.117, -9.824, 0.0], [0.0, 0.0, 38.4]], "symbols": "O Mo O O Mo O O Mo O O Mo O O Mo O O Mo O O Mo O O Mo O O Mo O O Mo O O Mo O O Mo O O Mo O O Mo O O Mo O O Mo O O Mo O O Mo O O Mo O O Mo O O Mo O O Mo O O Mo O O Mo O O Mo O O Mo O O Mo O O Mo O O Mo O O Mo O O Mo O O Mo O O Mo O O Mo O O Mo O Ti Ti Ti Si Si Si Ti Ti Ti Ti Ti Si Si Si Ti Ti Ti Ti Ti Si Si Si Ti Ti Ti Ti Ti Si Si Si Ti Ti Ti Ti Ti Si Si Si Ti Ti Ti Ti Ti Si Si Si Ti Ti Ti Ti Ti Si Si Si Ti Ti Ti Ti Ti Si Si Si Ti Ti Ti Ti Ti Si Si Si Ti Ti Ti Ti Ti Si Si Si Ti Ti", "substrate_atoms": 105, "positions_from_the_learned_potential_A": [[-9.48, -4.74, 7.17], [-10.83, -4.89, 8.51], [-9.47, -1.14, 9.39], [-10.82, -3.51, 9.76], [-9.47, -2.47, 10.93], [-5.41, -6.29, 11.93], [-9.47, -3.84, 12.25], [-10.82, -4.91, 13.35], [-9.51, -1.1, 14.4], [-10.85, -3.61, 14.79], [-9.64, -2.41, 15.8], [-5.42, -6.18, 16.95], [-9.55, -3.57, 17.61], [-10.76, -4.95, 18.5], [-9.47, -1.08, 19.2], [-6.77, -4.74, 7.17], [-8.12, -4.89, 8.51], [-6.77, -1.14, 9.39], [-8.12, -3.51, 9.76], [-6.77, -2.47, 10.93], [-8.12, -1.38, 11.93], [-6.76, -3.84, 12.25], [-8.12, -4.91, 13.35], [-6.76, -1.11, 14.36], [-8.17, -3.51, 14.85], [-6.67, -2.44, 15.77], [-8.14, -1.43, 16.7], [-6.82, -3.7, 17.36], [-8.16, -4.82, 18.45], [-6.68, -0.84, 18.95], [-6.77, 0.17, 7.17], [-8.12, 0.02, 8.51], [-1.35, -1.14, 9.39], [-8.12, 1.4, 9.76], [-6.77, 2.44, 10.93], [-2.71, -1.38, 11.93], [-6.76, 1.07, 12.25], [-8.12, 0.0, 13.35], [-1.3, -1.14, 14.35], [-8.07, 1.39, 14.8], [-6.57, 2.42, 15.77], [-2.66, -1.47, 16.59], [-6.68, 1.13, 17.41], [-8.31, -0.0, 18.02], [-6.43, 2.98, 19.24], [-4.06, -4.74, 7.17], [-5.42, -4.89, 8.51], [-4.06, -1.14, 9.39], [-5.41, -3.51, 9.76], [-4.06, -2.47, 10.93], [-5.41, -1.38, 11.93], [-4.06, -3.84, 12.25], [-5.41, -4.91, 13.35], [-4.06, -1.13, 14.28], [-5.46, -3.59, 14.7], [-4.2, -2.44, 15.66], [-5.36, -1.23, 16.68], [-4.09, -3.69, 17.13], [-5.36, -4.71, 18.3], [-4.23, -1.78, 19.05], [-4.06, 0.17, 7.17], [-5.42, 0.02, 8.51], [-12.18, -6.05, 9.39], [-5.41, 1.4, 9.76], [-4.06, 2.44, 10.93], [-5.41, 3.53, 11.93], [-4.06, 1.07, 12.25], [-5.41, 0.0, 13.35], [-12.18, -6.01, 14.33], [-5.33, 1.31, 14.77], [-4.09, 2.61, 15.79], [-5.43, 3.7, 16.79], [-4.04, 1.44, 17.43], [-4.95, -0.11, 18.23], [-12.11, -6.14, 19.81], [-1.36, 0.17, 7.17], [-2.71, 0.02, 8.51], [-9.47, -6.05, 9.39], [-2.71, 1.4, 9.76], [-9.47, -7.38, 10.93], [-10.82, -6.29, 11.93], [-1.35, 1.07, 12.25], [-2.71, 0.0, 13.35], [-9.48, -6.03, 14.39], [-2.71, 1.26, 14.88], [-9.47, -7.33, 15.9], [-10.8, -6.13, 16.83], [-9.19, -8.39, 17.68], [-2.51, 0.38, 17.04], [-9.45, -6.4, 19.33], [-12.18, -4.74, 7.17], [-8.12, -9.81, 8.51], [-6.77, -6.05, 9.39], [-8.12, -8.43, 9.76], [-6.77, -7.38, 10.93], [-8.12, -6.29, 11.93], [-12.18, -3.84, 12.25], [0.0, 0.0, 13.35], [-6.76, -6.01, 14.43], [-8.11, -8.45, 14.86], [-6.67, -7.32, 15.84], [-8.06, -6.3, 16.99], [-12.2, -3.75, 17.59], [-5.52, 4.67, 18.54], [-6.65, -5.98, 19.43], [-5.67, 3.03, 31.01], [-2.77, 2.42, 31.05], [-5.09, -1.92, 31.1], [-2.77, -2.81, 31.1], [-0.8, 0.6, 31.15], [-4.61, 0.75, 31.23], [-2.75, -0.5, 30.06], [-6.78, 0.3, 30.07], [-3.85, -3.23, 28.61], [-5.44, 4.76, 28.61], [-4.45, 1.67, 28.62], [-6.79, 2.59, 28.66], [-8.72, -0.83, 28.66], [-4.92, -0.92, 28.65], [-6.81, 0.31, 27.37], [-2.73, -0.52, 27.37], [-5.71, 3.0, 26.08], [-2.75, 2.39, 26.09], [-5.09, -1.89, 26.08], [-2.76, -2.8, 26.08], [-0.81, 0.62, 26.08], [-4.61, 0.71, 26.08], [-2.72, -0.5, 24.8], [-6.81, 0.31, 24.81], [-3.86, -3.27, 23.63], [-5.46, 4.8, 23.51], [-4.45, 1.69, 23.49], [-6.79, 2.61, 23.52], [-8.69, -0.86, 23.5], [-4.91, -0.95, 23.56], [-6.69, 0.3, 22.25], [-2.77, -0.46, 22.22], [-5.62, 3.1, 21.09], [-2.72, 2.47, 20.89], [-5.09, -1.94, 20.74], [-2.78, -2.84, 21.39], [-0.86, 0.68, 20.93], [-4.57, 0.7, 20.82], [-2.62, -0.87, 19.56], [-6.72, 1.09, 19.53], [-7.02, -4.34, 31.01], [-4.12, -4.95, 31.05], [-11.86, -4.38, 31.1], [-9.53, -5.27, 31.1], [-7.56, -1.86, 31.15], [-5.96, -6.62, 31.23], [-9.51, -2.96, 30.06], [-8.14, -7.07, 30.07], [-10.61, -5.69, 28.61], [-6.8, -2.61, 28.61], [-5.81, -5.69, 28.62], [-8.15, -4.78, 28.66], [-1.96, 1.63, 28.66], [-11.69, -3.37, 28.65], [-8.16, -7.06, 27.37], [-9.49, -2.97, 27.37], [-7.06, -4.37, 26.08], [-9.52, -0.06, 26.09], [-11.85, -4.34, 26.08], [-9.53, -5.26, 26.08], [-7.57, -1.84, 26.08], [-5.97, -6.66, 26.08], [-9.49, -2.99, 24.81], [-8.17, -7.06, 24.79], [-10.6, -5.67, 23.42], [-6.76, -2.65, 23.62], [-5.79, -5.7, 23.46], [-8.13, -4.79, 23.5], [-1.98, 1.65, 23.5], [-11.7, -3.36, 23.5], [-8.2, -7.06, 22.2], [-9.51, -2.98, 22.27], [-7.0, -4.38, 20.96], [-9.42, -0.11, 20.94], [-11.86, -4.44, 21.01], [-9.4, -5.17, 20.88], [-7.53, -1.9, 21.27], [-6.05, -6.79, 21.02], [-9.45, -2.94, 19.59], [-7.83, -7.58, 18.92]], "relaxed_positions_A": [[-9.48, -4.74, 7.17], [-10.83, -4.89, 8.51], [-9.47, -1.14, 9.39], [-10.82, -3.51, 9.76], [-9.47, -2.47, 10.93], [-5.41, -6.29, 11.93], [-9.47, -3.84, 12.25], [-10.82, -4.91, 13.35], [-9.5, -1.12, 14.38], [-10.85, -3.61, 14.78], [-9.64, -2.42, 15.81], [-5.42, -6.12, 16.87], [-9.57, -3.5, 17.61], [-10.74, -4.9, 18.54], [-9.43, -1.06, 19.23], [-6.77, -4.74, 7.17], [-8.12, -4.89, 8.51], [-6.77, -1.14, 9.39], [-8.12, -3.51, 9.76], [-6.77, -2.47, 10.93], [-8.12, -1.38, 11.93], [-6.76, -3.84, 12.25], [-8.12, -4.91, 13.35], [-6.76, -1.12, 14.34], [-8.17, -3.52, 14.85], [-6.66, -2.44, 15.79], [-8.13, -1.4, 16.7], [-6.8, -3.69, 17.38], [-8.21, -4.75, 18.44], [-6.71, -0.81, 18.92], [-6.77, 0.17, 7.17], [-8.12, 0.02, 8.51], [-1.35, -1.14, 9.39], [-8.12, 1.4, 9.76], [-6.77, 2.44, 10.93], [-2.71, -1.38, 11.93], [-6.76, 1.07, 12.25], [-8.12, 0.0, 13.35], [-1.32, -1.15, 14.34], [-8.09, 1.38, 14.8], [-6.6, 2.45, 15.79], [-2.7, -1.38, 16.56], [-6.74, 1.17, 17.4], [-8.32, 0.03, 17.99], [-6.39, 3.02, 19.24], [-4.06, -4.74, 7.17], [-5.42, -4.89, 8.51], [-4.06, -1.14, 9.39], [-5.41, -3.51, 9.76], [-4.06, -2.47, 10.93], [-5.41, -1.38, 11.93], [-4.06, -3.84, 12.25], [-5.41, -4.91, 13.35], [-4.07, -1.13, 14.27], [-5.46, -3.59, 14.71], [-4.22, -2.42, 15.67], [-5.37, -1.2, 16.7], [-4.13, -3.64, 17.15], [-5.31, -4.69, 18.32], [-4.23, -1.73, 19.14], [-4.06, 0.17, 7.17], [-5.42, 0.02, 8.51], [-12.18, -6.05, 9.39], [-5.41, 1.4, 9.76], [-4.06, 2.44, 10.93], [-5.41, 3.53, 11.93], [-4.06, 1.07, 12.25], [-5.41, 0.0, 13.35], [-12.2, -6.03, 14.32], [-5.36, 1.3, 14.79], [-4.09, 2.58, 15.82], [-5.44, 3.72, 16.79], [-4.18, 1.46, 17.5], [-4.99, -0.12, 18.29], [-12.06, -6.18, 19.79], [-1.36, 0.17, 7.17], [-2.71, 0.02, 8.51], [-9.47, -6.05, 9.39], [-2.71, 1.4, 9.76], [-9.47, -7.38, 10.93], [-10.82, -6.29, 11.93], [-1.35, 1.07, 12.25], [-2.71, 0.0, 13.35], [-9.47, -6.03, 14.38], [-2.68, 1.31, 14.8], [-9.47, -7.3, 15.86], [-10.81, -6.13, 16.77], [-9.19, -8.52, 17.53], [-2.65, 0.49, 16.94], [-9.51, -6.46, 19.11], [-12.18, -4.74, 7.17], [-8.12, -9.81, 8.51], [-6.77, -6.05, 9.39], [-8.12, -8.43, 9.76], [-6.77, -7.38, 10.93], [-8.12, -6.29, 11.93], [-12.18, -3.84, 12.25], [0.0, 0.0, 13.35], [-6.75, -6.02, 14.41], [-8.12, -8.44, 14.82], [-6.65, -7.32, 15.84], [-8.06, -6.34, 16.94], [-12.19, -3.72, 17.61], [-5.39, 4.68, 18.61], [-6.72, -5.9, 19.24], [-5.53, 3.04, 31.1], [-2.63, 2.43, 31.14], [-4.95, -1.91, 31.19], [-2.63, -2.8, 31.19], [-0.66, 0.61, 31.24], [-4.47, 0.76, 31.32], [-2.61, -0.49, 30.15], [-6.65, 0.32, 30.16], [-3.71, -3.22, 28.7], [-5.31, 4.78, 28.7], [-4.32, 1.69, 28.71], [-6.66, 2.61, 28.75], [-8.58, -0.82, 28.74], [-4.79, -0.9, 28.74], [-6.67, 0.33, 27.46], [-2.59, -0.5, 27.46], [-5.57, 3.02, 26.17], [-2.62, 2.41, 26.18], [-4.95, -1.87, 26.17], [-2.63, -2.79, 26.17], [-0.67, 0.63, 26.17], [-4.48, 0.72, 26.17], [-2.58, -0.5, 24.88], [-6.66, 0.34, 24.88], [-3.7, -3.24, 23.73], [-5.33, 4.83, 23.59], [-4.33, 1.71, 23.56], [-6.66, 2.63, 23.54], [-8.56, -0.82, 23.6], [-4.77, -0.93, 23.62], [-6.58, 0.27, 22.28], [-2.63, -0.42, 22.28], [-5.51, 3.15, 21.09], [-2.57, 2.57, 20.77], [-4.92, -2.02, 20.9], [-2.64, -2.82, 21.47], [-0.76, 0.7, 20.88], [-4.45, 0.74, 20.87], [-2.58, -0.85, 19.61], [-6.69, 1.14, 19.56], [-6.88, -4.33, 31.1], [-3.98, -4.94, 31.14], [-11.72, -4.36, 31.19], [-9.39, -5.25, 31.19], [-7.42, -1.84, 31.24], [-5.82, -6.61, 31.32], [-9.38, -2.95, 30.15], [-8.0, -7.05, 30.16], [-10.47, -5.67, 28.7], [-6.66, -2.59, 28.7], [-5.67, -5.68, 28.71], [-8.01, -4.76, 28.75], [-1.82, 1.64, 28.74], [-11.55, -3.36, 28.74], [-8.03, -7.04, 27.46], [-9.36, -2.96, 27.46], [-6.93, -4.35, 26.17], [-9.38, -0.05, 26.18], [-11.71, -4.33, 26.17], [-9.39, -5.25, 26.17], [-7.43, -1.82, 26.17], [-5.83, -6.65, 26.17], [-9.35, -2.97, 24.91], [-8.03, -7.05, 24.87], [-10.48, -5.64, 23.58], [-6.64, -2.62, 23.7], [-5.65, -5.66, 23.64], [-8.0, -4.79, 23.57], [-1.86, 1.68, 23.61], [-11.57, -3.31, 23.51], [-8.14, -7.07, 22.21], [-9.31, -2.95, 22.41], [-6.92, -4.5, 20.87], [-9.35, -0.1, 20.98], [-11.76, -4.46, 21.03], [-9.33, -5.08, 21.09], [-7.4, -1.94, 21.21], [-5.86, -6.83, 21.32], [-9.46, -2.92, 19.64], [-7.86, -7.51, 18.88]], "largest_force_eV_per_A": 0.087}, "notes_on_the_results": {"warnings": ["The joined cell has rearranged, moving an atom of Mo in MoO₂ by 1.4 Å, and another search could end elsewhere.", "The crystals have begun to react or mix, and the values include that. These atoms have lost at least half of their shortest bonds to their own crystal, and are bonded to the other: 2 O of MoO₂ (from Mo to Ti)."]}, "run_times": ["structure search with the learned potential PET-MAD and D3 (185 atoms): 743 s on 16 vCPUs (AMD EPYC).", "r²SCAN+rVV10 relaxation of a slab in our DFT code, 7 runs (80 to 185 atoms): 92 to 821 s each on 16 vCPUs (Intel Xeon).", "r²SCAN+rVV10 single point of a slab in our DFT code, 3 runs (185 atoms): 402 to 467 s each on 60 vCPUs (AMD EPYC, Intel Xeon).", "r²SCAN+rVV10 single point of a slab in our DFT code, 4 runs (80 to 105 atoms): 160 to 242 s each on 16 vCPUs (AMD EPYC, Intel Xeon)."]}